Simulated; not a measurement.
{"step": "AlH3(N(CH3)3)* → AlH3* + N(CH3)3*", "covered_by": "Al*, 13 in the cell, or 14.3 a nm²", "face": "CoAl(110)", "about": "Part of a network of reactions for the thermal atomic layer deposition of CoAl on itself. The slab was cut from the crystal at rev-vdW-DF2's lattice (a = 2.839 Å), and is 6.2 Å thick, with its lowest 50% of atoms held and Al and Co outermost. It's the face that NiAl and RhAl have lowest in rev-vdW-DF2, and its surface energy is 5% above that of CoAl's own lowest, (210), at the middle of the film's range of chemical potentials. In rev-vdW-DF2's tests of this slab with Cl, CO and an adatom, a finer k-mesh than the energies' moved an energy of adsorption by up to 0.02 eV (0.8%), a wider cell (where the site was the same) by 0.006 eV (0.3%), and more held layers by 0.04 eV (1.9%), where the percentages are of those energies' mean size. The clean slab has no moment in rev-vdW-DF2, but r²SCAN+rVV10 has a magnetic state that is 41 meV an atom lower, which isn't used.", "method": "Plane-wave PAW DFT in our DFT code. rev-vdW-DF2 made the structures and vibrations, from starts that learned potentials proposed, and r²SCAN+rVV10, optB88-vdW and RPBE are single points on those structures. optB88-vdW is close kin to rev-vdW-DF2, so their agreement shows little. RPBE has no dispersion, so it binds large fragments too weakly, to the slab and to each other. A star marks what is adsorbed. Energies are electronic, with no zero-point energy unless they say so. PET-MAD ran with D3 dispersion. The slab is Al32Co32, with its lowest 32 atoms held, in a cell of 0.91 nm² by 27.5 Å, with a dipole correction. Its k-mesh is 2×2 shifted for structures and 3×3 shifted for energies, which are extrapolated from a Gaussian smearing of 0.2 eV. Each energy had a search for lower electronic states. rev-vdW-DF2's also tested for a magnet, and the other methods have spin only where it found one. In a bond or a structure the slab's atoms are marked (s) and the layer's (l), and z is from the slab's highest atom under the layer alone. Atoms count as bonded within 1.22 times the sum of their covalent radii plus 0.1 Å, and hollows of different stacking aren't told apart. Wavenumbers are with the slab held still, so by the reduced mass the stretch of a bond to one of its atoms is too low, by up to about half where that atom is much the lighter. The layer is held still too, so the stretch of a heavy atom's bond to one of its light atoms can be several times too low. The layer serves as the surface. Its atoms stay near their places in the lowest arrangement found in which all touch the slab, and none of the slab's moves by over about 1.8 Å. Each energy is taken against that layer alone. Whatever the equation names is added to the whole layer. Whether such a layer would form, or last at a process's temperature, isn't tested here. Each reactant and product is at its lowest found, in a cell of its own with the whole layer.", "the_layer_alone_in_rev-vdW-DF2": {"copies_by_their_bonds": {"Al to 2 Al and 2 Co": 8, "Al to 2 Al": 3, "no bond to the slab": 2}, "contacts_of_bonding_length_between_copies": {"Al–Al": 30}}, "search": "The learned potential PET-MAD began 18 scans and 40 guesses with the bonds half made, and refined the lowest. DFT tried 3 of its lowest paths, and a lower one may exist. Moves between sites are taken to be faster than the step.", "known_errors": ["Against 15 barriers of small molecules on Ru, Rh, Ir and NiAl, derived from measurements (three are those of functionals that match molecular beams, one of them RPBE), the mean absolute error was 0.41 eV (46% of the mean size) in rev-vdW-DF2, 0.50 (55%) in r²SCAN+rVV10, 0.35 (39%) in optB88-vdW and 0.16 (18%) in RPBE. On average rev-vdW-DF2 put the 7 from the gas 0.56 eV (77%) too low, the 5 splittings on the surface 0.29 eV (31%) too low and the 3 recombinations 0.28 eV (22%) too high. In rev-vdW-DF2, 29 differences between them of over 0.2 eV (0.87 on average) were 58% off, and 86% had the right sign. So rev-vdW-DF2 missed our pass mark (0.2 eV and 25%, with differences under 50% off and 85% right in sign). RPBE met it. Trends between faces are barely tested. No measured case had a halogen, a precursor or a large ligand, or was on Mo or a silicide.", "In all 26 whole reactions that were checked against tabulated enthalpies (of metal halides, carbonyls and RuO₄), all four methods put the way from the gaseous precursor to the film too far uphill, by a mean 1.6 to 1.9 eV a molecule (47% to 57% of the mean size). Their spread doesn't show this error, and how it's shared among the steps is unknown.", "That check is of clean faces. Among spectators only two values were checked, water's binding among O on Ru and CO's barrier to burning among O on Rh (with 0.44 of a layer, against the measured 0.5), and the mean absolute error was 0.18 eV (20% of the mean size) in rev-vdW-DF2, 0.33 (37%) in r²SCAN+rVV10, 0.18 (21%) in optB88-vdW and 0.27 (30%) in RPBE. These are too few for a pass.", "A lower arrangement may exist. A fragment that is no step's reactant has seldom had such a start.", "Of 161 random states and tops on covered faces, a search twice as long from another seed found one lower by over 0.1 eV for 29 (18%), by 1.12 eV at most, and only a higher one for 25. It found one for 1 of the 2 that had none.", "In 14 random cases with no spin in the narrower cells, VASP's r²SCAN+rVV10 gave the saddles' heights over their two ends within 0.008 eV of this program's on average (1.0% of their mean size), and 0.04 eV at worst."], "outcome": "The top is a saddle that was converged on DFT's forces, with a negative curvature along its mode. DFT relaxations from its two sides gave the structures before and after it. Those could stop at 0.05 eV/Å, so either may be a shelf and no true minimum.", "top_above_the_reactants_eV": {"covered": {"rev-vdW-DF2": 0.72, "r²SCAN+rVV10": 0.87, "optB88-vdW": 0.69, "RPBE": 0.6, "range": "0.27 eV, 38% of their mean size (0.18 eV without RPBE)"}, "clean": {"rev-vdW-DF2": 0.77, "r²SCAN+rVV10": 0.88, "optB88-vdW": 0.76, "RPBE": 0.59}}, "top_above_the_free_molecule_eV": {"covered": {"rev-vdW-DF2": -1.0, "r²SCAN+rVV10": -0.99, "optB88-vdW": -1.04, "RPBE": -0.39, "range": "0.65 eV, 76% of their mean size (0.05 eV without RPBE)", "signs": "agree"}, "clean": {"rev-vdW-DF2": -2.67, "r²SCAN+rVV10": -3.04, "optB88-vdW": -2.53, "RPBE": -1.88}}, "rise_of_the_top_from_the_clean_face_eV": {"rev-vdW-DF2": 1.67, "r²SCAN+rVV10": 2.05, "optB88-vdW": 1.49, "RPBE": 1.5, "range": "0.56 eV, 33% of their mean size (0.56 eV without RPBE)", "signs": "agree"}, "rates": {"about": "By transition-state theory, at kT/h over the highest in free energy of the top and the two sides, with no tunnelling, diffusion or count of equivalent paths. Where two fragments meet, a constant is per site, and is to be multiplied by both coverages. The adsorbate's atoms vibrate harmonically on a rigid slab, with imaginary modes and those under 50 cm⁻¹ raised to that, which understates the entropy of what is loosely bound. They leave out the layer's own vibrations and the entropy of its arrangements. The products apart have no energy here, so no rise to them is counted.", "°C": [200, 300, 400], "forward": {"rev-vdW-DF2_zero_point_change_to_the_top_eV": -0.08, "rev-vdW-DF2_prefactor_over_the_top_at_300_°C_per_s": "6.2e+13", "log10_rate_constant_per_s": {"rev-vdW-DF2": [6.9, 8.1, 9.1], "r²SCAN+rVV10": [5.3, 6.8, 8.0], "optB88-vdW": [7.2, 8.4, 9.3], "RPBE": [8.2, 9.3, 10.0], "range": [2.9, 2.5, 2.0], "range_without_RPBE": [1.9, 1.6, 1.3]}}, "from_the_gas": {"about": "Of an ideal gas that is trapped at every collision, and then either leaves or takes this step, on 15 sites a nm².", "collisions_per_site_and_s_at_10_Pa": [8600.0, 7800.0, 7200.0], "log10_chance_per_collision": {"rev-vdW-DF2": [0.0, 0.0, 0.0], "r²SCAN+rVV10": [0.0, 0.0, 0.0], "optB88-vdW": [0.0, 0.0, 0.0], "RPBE": [-0.2, -0.5, -0.9], "range": [0.2, 0.5, 0.9], "range_without_RPBE": [0.0, 0.0, 0.0]}}}, "in_rev-vdW-DF2": {"apart": {"AlH3(N(CH3)3)*": "Al to 4 Al; H to 1 Al (×3)"}, "along_the_path": {"before": {"eV_against_the_top_on_the_structures_mesh": -0.61, "parting_Al1–N6_Å": 2.13, "bonded": "Al to 3 Al; H to 1 Al (×2)"}, "top": {"eV_against_the_top_on_the_structures_mesh": 0.0, "parting_Al1–N6_Å": 3.32, "bonded": "Al to 4 Al; H to 1 Al (×2)"}, "after": {"eV_against_the_top_on_the_structures_mesh": -0.64, "parting_Al1–N6_Å": 4.48, "bonded": "Al to 4 Al; N to 1 Al; H to 1 Al (×2)"}}, "at_the_top": {"bonds_to_the_slab_Å": {"Al1–Al(l)": [2.61, 2.78, 2.81, 3.14], "H16–Al(l)": [1.74], "H17–Al(l)": [1.72]}, "own_bonds_Å": {"C2–N6": 1.46, "N6–C7": 1.46, "N6–C11": 1.46, "Al1–H15": 1.59, "Al1–H16": 1.83, "Al1–H17": 1.9}, "bader_charge_e": -1.05, "bader_charges_e": {"Al1": 1.33, "C2": 0.32, "N6": -0.97, "C7": 0.32, "C11": 0.32}, "work_function_eV": {"the_layer_alone": 4.09, "with_it": 3.82}, "wavenumbers_cm-1": "73i 43 56 63 75 122 125 190 240 264 282 304 379 399 415 416 449 550 600 813 854 999 1014 1015 1031 1081 1082 1172 1242 1249 1306 1384 1388 1393 1422 1424 1428 1430 1448 1452 1458 1831 2838 2839 2849 2959 2967 2971 3005 3010 3017", "structure_Å": "Al1 0.00 0.00 4.36; C2 -0.84 -3.87 5.88; H3 -0.69 -4.55 5.04; H4 -1.79 -3.34 5.73; H5 -0.92 -4.47 6.81; N6 0.25 -2.90 5.96; C7 1.54 -3.58 6.09; H8 1.60 -4.15 7.05; H9 1.68 -4.29 5.26; H10 2.36 -2.85 6.07; C11 0.05 -2.00 7.09; H12 0.86 -1.25 7.12; H13 -0.91 -1.48 6.99; H14 0.05 -2.55 8.05; H15 -0.02 1.19 5.43; H16 1.68 -0.65 4.70; H17 -1.68 -0.71 4.87; Al(l) -2.46 -0.78 3.34; Al(l) 2.38 -0.78 3.11; Al(l) -0.23 -0.66 1.85; Al(l) 1.37 1.47 1.94"}}, "doubts": ["Some of these results are doubtful; see the notes after them."], "notes_on_the_results": {"doubts": ["On PET-MAD 21 of 112 starts of AlH3(N(CH3)3)* on the clean face broke up, so it may split as it lands. Its state is only the lowest that stayed whole."]}, "run_times": ["a search for a fragment's layers with the learned potential PET-MAD (84 atoms): 1,540 s on 16 vCPUs (AMD EPYC).", "anneals by molecular dynamics, and relaxations with a learned potential, and not DFT (77 atoms): 107 s on one shared H100.", "relaxations with a learned potential, and not DFT (77 atoms): 1 s on one shared H100.", "rev-vdW-DF2 relaxation of a slab in our DFT code, 5 runs (77 atoms): 34 to 51 s each on 16 vCPUs (AMD EPYC).", "rev-vdW-DF2 single point on a slab in our DFT code, with a search for lower electronic states, 4 runs (77 to 94 atoms): 37 to 428 s each on 16 vCPUs (AMD EPYC, Intel Xeon).", "a search for a fragment's poses with the learned potential PET-MAD (94 atoms): 1,122 s on 16 vCPUs (AMD EPYC).", "a search for a step's saddles with the learned potential PET-MAD (94 atoms): 1,366 s on 16 vCPUs (AMD EPYC).", "rev-vdW-DF2 search for a saddle and its ends in our DFT code, with the learned potential PET-MAD choosing the steps (94 atoms): 840 s on 16 vCPUs (Intel Xeon).", "r²SCAN+rVV10 single point on a slab in our DFT code, with a search for lower electronic states, 2 runs (77 to 94 atoms): 196 to 198 s each on 16 vCPUs (Intel Xeon).", "optB88-vdW single point on a slab in our DFT code, with a search for lower electronic states, 2 runs (77 to 94 atoms): 33 to 34 s each on 16 vCPUs (AMD EPYC).", "RPBE single point on a slab in our DFT code, with a search for lower electronic states, 2 runs (77 to 94 atoms): 24 to 31 s each on 16 vCPUs (AMD EPYC).", "rev-vdW-DF2 force constants of an adsorbate by finite differences in our DFT code, 3 runs (94 atoms): 310 to 1,041 s each on 16 vCPUs (AMD EPYC, Intel Xeon)."]}